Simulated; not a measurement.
{"formula": "SrMgPt2Zn", "space_group": "I-4m2", "property": "relaxed structure and formation energy", "method": {"name": "r²SCAN", "program": "our DFT code", "known_error": "On alloys and other crystals with few anions or none in our tests, it missed measured formation enthalpies by 0.05 eV per atom and volumes by 1.5% on average. Its competing phases and elements may have used any of our builds. Put on one zero, their energies agreed within 0.13 meV per atom in nine of ten, but about one magnetic run in fifty ended in another state."}, "notes": ["A learned potential took the relaxation's first steps, and DFT finished it. No distortion of lower symmetry was looked for, except any that an order of spins or orbitals brings, so the crystal may be unstable against one.", "The values with spin–orbit coupling rest on a further run, with no atom moved. All the others leave it out. In our tests on six compounds, our DFT code and VASP differed by 0.01 eV per atom on average in the coupling's effect on the formation energy.", "The hull is built from a list of measured and predicted phases of these elements, in the same method. Most of those were relaxed by a learned potential and then loosely by DFT, which in a few left the potential's cell as it was.", "In our tests the cohesive energies of 22 transition metals missed by 0.4 eV per atom on average, and a compound carries its elements' errors in proportion.", "The states at the Fermi level are averaged over about 0.1 eV.", "The formation energy is relative to fcc Sr (ferromagnetic in r²SCAN, unlike the real metal; the moments lower that metal by about 8 meV per Sr atom), hcp Mg, fcc Pt and hcp Zn.", "Our list of phases has no other structure of this formula, so none was compared."], "structure": {"cell": {"a": 4.199, "c": 11.616}, "sites": [["Sr", "2a", 0, 0, 0], ["Mg", "2c", 0, 0.5, 0.25], ["Pt", "4e", 0, 0, 0.3858], ["Zn", "2d", 0, 0.5, 0.75]], "relaxed_in": "r²SCAN", "before_relaxation": {"source": "a calculated one from the Alexandria database", "space_group": "I-4m2", "cell": {"a": 4.229, "c": 11.759}, "sites": [["Sr", "2a", 0, 0, 0], ["Mg", "2c", 0, 0.5, 0.25], ["Pt", "4e", 0, 0, 0.3864], ["Zn", "2d", 0, 0.5, 0.75]]}}, "values": {"formation_energy_eV_per_atom": -0.81, "energy_above_hull_meV_per_atom": 21, "cohesive_energy_eV_per_atom": 4.08, "band_gap_eV": 0.0, "states_at_fermi_level_per_eV_per_atom": 0.35, "unenhanced_sommerfeld_coefficient_mJ_per_K2_per_mol_of_atoms": 0.83, "density_g_per_cm3": 9.2, "volume_Å3_per_atom": 20.48, "magnetic_order": "none", "formation_energy_with_spin_orbit_eV_per_atom": -0.772, "band_gap_with_spin_orbit_eV": 0.0, "states_at_fermi_level_with_spin_orbit_per_eV_per_atom": 0.35, "dimensions_of_bonding": 3, "is_polar": false, "nearest_neighbours_Å": {"Mg–Pt": 2.63, "Pt–Zn": 2.63, "Sr–Pt": 3.25}, "neighbours": {"Sr": "8 Pt at 3.25 Å, 4 Mg at 3.58 Å and 4 Zn at 3.58 Å", "Mg": "4 Pt at 2.63 Å, 4 Zn at 2.97 Å and 4 Sr at 3.58 Å [distorted cuboctahedron]", "Pt": "2 Mg at 2.63 Å, 2 Zn at 2.63 Å, 1 Pt at 2.65 Å and 4 Sr at 3.25 Å", "Zn": "4 Pt at 2.63 Å, 4 Mg at 2.97 Å and 4 Sr at 3.58 Å [distorted cuboctahedron]"}, "lowest_mixture_of_other_formulas": [{"formula": "SrPtZn", "space_group": "P6_3/mmc", "share_of_atoms": 0.6, "formation_energy_eV_per_atom": -0.778, "structure_is_from": "Alexandria"}, {"formula": "MgPt", "space_group": "P4/mmm", "share_of_atoms": 0.4, "formation_energy_eV_per_atom": -0.912, "structure_is_by_analogy": true}], "energy_above_that_mixture_meV_per_atom": 21}, "notes_on_the_results": {"notes": ["No lower state came from starting with parallel spins."]}, "run_times": {"relaxation_and_ground_state": ["The learned potential PET-MAD, first guess at the structure, which DFT may not use (5 atoms): 11 s on 4 vCPUs (AMD EPYC).", "Our DFT code, r²SCAN single point, 5 runs (5 atoms): from 6 s (288 k-points, light settings) to 11 s (864 k-points) on 4 vCPUs (AMD EPYC), summing to 44 s.", "Our DFT code, r²SCAN relaxation (5 atoms, 400 k-points, 4 steps): 12 s on 4 vCPUs (AMD EPYC).", "Our DFT code, r²SCAN single point with band energies (5 atoms, 512 k-points, bands at 187 k-points): 20 s on 4 vCPUs (AMD EPYC).", "Our DFT code, r²SCAN single point with density of states (5 atoms, 243 k-points, 1,944-point k-mesh for the density of states): 15 s on 4 vCPUs (AMD EPYC).", "Our DFT code, r²SCAN+SOC single point with density of states (5 atoms, 243 k-points, 1,944-point k-mesh for the density of states): 16 s on 16 vCPUs (AMD EPYC).", "Together these used 11 vCPU-minutes."]}}